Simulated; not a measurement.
{"formula": "Y2ScGe2", "space_group": "P4/mbm", "property": "relaxed structure and formation energy", "method": {"name": "r²SCAN", "program": "dft", "known_error": "On alloys and other crystals with few anions or none in our tests, it missed measured formation enthalpies by 0.05 eV per atom and volumes by 1.5% on average. Its competing phases and elements may have used any of our builds. Put on one zero, their energies agreed within 0.13 meV per atom in nine of ten, but about one magnetic run in fifty ended in another state."}, "notes": ["A learned potential took the relaxation's first steps, and DFT finished it. No distortion of lower symmetry was looked for, except any that an order of spins or orbitals brings, so the crystal may be unstable against one.", "The hull is built from a list of measured and predicted phases of these elements, in the same method. Most of those were relaxed by a learned potential and then loosely by DFT, which in a few left the potential's cell as it was.", "In our tests the cohesive energies of 22 transition metals missed by 0.4 eV per atom on average, and a compound carries its elements' errors in proportion.", "The states at the Fermi level are averaged over about 0.1 eV.", "The formation energy is relative to hcp Y (ferromagnetic in r²SCAN, unlike the real metal; the moments lower that metal by about 40 meV per Y atom), hcp Sc (ferromagnetic in r²SCAN, unlike the real metal; the moments lower that metal by about 40 meV per Sc atom) and diamond Ge.", "Our list of phases has no other structure of this formula, so none was compared."], "caution": "Some of these results are doubtful; see the notes after them.", "structure": {"cell": {"a": 7.336, "c": 4.261}, "sites": [["Y", "4g", 0.1737, 0.6737, 0], ["Sc", "2b", 0, 0, 0.5], ["Ge", "4h", 0.3724, 0.8724, 0.5]], "relaxed_in": "r²SCAN", "before_relaxation": {"source": "a calculated one from the Alexandria database", "space_group": "P4/mbm", "cell": {"a": 7.352, "c": 4.268}, "sites": [["Y", "4g", 0.1735, 0.6735, 0], ["Sc", "2b", 0, 0, 0.5], ["Ge", "4h", 0.3713, 0.8713, 0.5]]}}, "values": {"formation_energy_eV_per_atom": -0.929, "energy_above_hull_meV_per_atom": 36, "cohesive_energy_eV_per_atom": 4.93, "band_gap_eV": 0.0, "states_at_fermi_level_per_eV_per_atom": 0.61, "unenhanced_sommerfeld_coefficient_mJ_per_K2_per_mol_of_atoms": 1.44, "density_g_per_cm3": 5.33, "volume_Å3_per_atom": 22.93, "magnetic_order": "ferromagnetic", "kind_of_order_is_decided_in_this_method": true, "net_moment_μB_per_formula_unit": 0.54, "dimensions_of_bonding": 3, "is_polar": false, "nearest_neighbours_Å": {"Ge–Ge": 2.65, "Sc–Ge": 2.89, "Y–Ge": 2.96}, "neighbours": {"Y": "6 Ge (2 at 2.96 and 4 at 3.09 Å), 4 Sc at 3.45 Å and 1 Y at 3.61 Å", "Sc": "4 Ge at 2.89 Å and 8 Y at 3.45 Å", "Ge": "1 Ge at 2.65 Å, 2 Sc at 2.89 Å and 6 Y (2 at 2.96 and 4 at 3.09 Å)"}, "lowest_mixture_of_other_formulas": [{"formula": "Y4Ge3", "space_group": "I-43d", "share_of_atoms": 0.467, "formation_energy_eV_per_atom": -1.013, "structure_is_by_analogy": true}, {"formula": "Sc5Ge3", "space_group": "P6_3/mcm", "share_of_atoms": 0.32, "formation_energy_eV_per_atom": -0.919, "structure_is_from": "the Materials Project"}, {"formula": "Y5Ge3", "space_group": "P6_3/mcm", "share_of_atoms": 0.213, "formation_energy_eV_per_atom": -0.927, "structure_is_from": "the Materials Project"}], "energy_above_that_mixture_meV_per_atom": 36}, "notes_on_the_results": {"notes": ["The relaxed crystal is itself among the listed phases, one from Alexandria.", "DFT often gives a metal weak moments that the real one lacks, so this one's may not be real."]}, "run_times": {"relaxation_and_ground_state": ["The learned potential PET-MAD, first guess at the structure, which DFT may not use (10 atoms): 19 s on 4 vCPUs (AMD EPYC).", "r²SCAN single point, 5 runs (10 atoms): from 12 s (192 k-points, light settings) to 57 s (192 k-points, spin-polarised, light settings) on 4 vCPUs (AMD EPYC), summing to 2.3 min.", "r²SCAN single point, 7 runs (spin-polarised): from 13 s (10 atoms, 384 k-points) to 74 s (20 atoms, 96 k-points, light settings) on 16 vCPUs (AMD EPYC), summing to 5.3 min.", "r²SCAN relaxation (10 atoms, 160 k-points, spin-polarised, 5 steps): 20 s on 16 vCPUs (AMD EPYC).", "r²SCAN relaxation (10 atoms, 160 k-points, 4 steps): 21 s on 4 vCPUs (AMD EPYC).", "r²SCAN single point with band energies (10 atoms, 384 k-points, bands at 118 k-points, spin-polarised): 21 s on 16 vCPUs (AMD EPYC).", "Together these used 1.8 vCPU-hours."]}}